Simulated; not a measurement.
{"formula": "Ba2Ca3Sb4", "space_group": "P2_1/c", "property": "spin–orbit splittings at the band edges", "method": {"name": "r²SCAN with spin–orbit coupling", "program": "dft", "known_error": "In our tests on 11 semiconductors with no atom heavier than tellurium, r²SCAN's split-off energies were typically 5% under the measured ones (in Carrier and Wei, arXiv:cond-mat/0403409), while its gaps are usually too narrow, and its spin splittings have had only one test against measurement (Sakano et al., arXiv:1205.3005)."}, "notes": ["The bands, and so the gap, were made self-consistent with spin–orbit coupling, with no atom moved.", "The crystal has an inversion, which with time reversal keeps every level twofold, so no band's spins are split.", "Coordinates of k are in the reciprocal axes of the conventional cell.", "The remaining notes are on the crystal's structure and ground state.", "Without spin–orbit coupling, a narrow gap in r²SCAN+rVV10 of a compound of Sb, Te, Hg or Tl can be too wide as well as too narrow."], "structure": {"cell": {"a": 8.249, "b": 9.085, "c": 8.543, "beta": 108.26}, "sites": [["Ba", "4e", 0.3043, 0.1751, 0.4438], ["Ca", "2a", 0, 0, 0], ["Ca", "4e", 0.2321, 0.6434, 0.2156], ["Sb", "4e", 0.0118, 0.6487, 0.8397], ["Sb", "4e", 0.4176, 0.5378, 0.6259]], "relaxed_in": "r²SCAN+rVV10", "starting_structure": "a guess, made by putting other elements into another crystal's structure, and relaxing or resizing it with learned potentials"}, "values": {"r²SCAN_gap_without_the_coupling_eV": 0.73, "r²SCAN_gap_with_the_coupling_eV": 0.64, "valence_top_at": "zone-boundary point k = (0.5, 0, 0)", "conduction_bottom_at": "zone-boundary point k = (0.5, 0, 0)", "valence_spin_splitting_meV": 0, "valence_spin_splitting_coefficient_α_eV_Å": 0, "conduction_spin_splitting_meV": 0, "conduction_spin_splitting_coefficient_α_eV_Å": 0}, "ground_state": {"method": "r²SCAN+rVV10", "program": "dft", "energy_above_hull_meV_per_atom": 0, "magnetic_order": "none"}, "notes_on_the_results": {"notes": ["Without the coupling, neither edge is a threefold level that lies clear of the other bands, so no split-off energy is given."]}, "run_times": {"this_property": ["r²SCAN single point (18 atoms, 16 k-points): 15 s on 4 vCPUs (AMD EPYC).", "r²SCAN single point (18 atoms, 60 k-points): 22 s on 16 vCPUs (AMD EPYC).", "r²SCAN single point with band energies, 3 runs (18 atoms, 40 k-points): from 12 s (bands at 10 k-points) to 29 s (bands at 86 k-points) on 16 vCPUs (AMD EPYC), summing to 64 s.", "r²SCAN+SOC single point with band energies (18 atoms, 36 k-points, with a search for the band edges over many further k-points): 54 s on 16 vCPUs (AMD EPYC).", "Together these used 38 vCPU-minutes."]}}